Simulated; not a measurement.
{"formula": "ScHBrCl", "space_group": "P6_3mc", "property": "refractive index and optical absorption", "method": {"name": "r²SCAN+rVV10 by independent particles, moved to HSE06's gap, without excitons, local fields, phonons or spin–orbit coupling", "program": "dft", "known_error": "In our tests on 54 crystals with direct gaps over 1.2 eV, it missed the refractive index measured below the gap by 3% on average, while Abbe numbers were about a quarter too high, and absorption near the edge was often only half the measured."}, "notes": ["Local fields would lower the index and the absorption most for light polarised perpendicular to its layers. In our tests on four layered semiconductors, that index less the one within the layers was 0.2 to 0.6 too high, so a large birefringence may be half the real one, and a small one many times too small or of the wrong sign.", "The onsets share the error of HSE06's gap. In our tests on 150 semiconductors to which it gave 1 to 4 eV, HSE06 missed the measured gap by 0.3 eV on average, and was up to about 1 eV too narrow in ionic ones.", "Coordinates of k are in the reciprocal axes of the conventional cell.", "The remaining notes are on the crystal's structure and ground state.", "The gap of a halide in r²SCAN+rVV10 is typically 25 to 35% too narrow, by our tests."], "caution": "Some of these results are doubtful; see the notes after them.", "values": {"refractive_index_at_long_wavelengths": 2.19, "electronic_permittivity": 4.78, "refractive_index_at_589_nm": 2.28, "refractive_index_at_589_nm_by_polarisation": {"across c": 2.33, "along c": 2.16}, "birefringence_at_long_wavelengths": 0.139, "birefringence_at_589_nm": 0.178, "abbe_number": 18, "onset_of_direct_absorption_at_1_per_μm_eV": 3.95, "onset_above_band_gap_eV": 0.1, "onset_of_direct_absorption_at_10_per_μm_eV": 4.03, "direct_absorption_at_589_nm_per_μm": 0, "efficiency_of_an_ideal_solar_cell_0.5_μm_thick_by_direct_absorption_percent": 0.0}, "structure": {"cell": {"a": 3.528, "c": 13.355}, "sites": [["Sc", "2a", 0, 0, 0], ["H", "2b", "1/3", "2/3", 0.0021], ["Br", "2b", "1/3", "2/3", 0.6391], ["Cl", "2b", "1/3", "2/3", 0.3748]], "relaxed_in": "r²SCAN+rVV10", "starting_structure": "a calculated one from the Open Quantum Materials Database"}, "ground_state": {"method": "r²SCAN+rVV10", "program": "dft", "energy_above_hull_meV_per_atom": 4, "magnetic_order": "none"}, "notes_on_the_results": {"notes": ["Every transition is moved up by 0.75 eV, which makes the least direct gap 3.95 eV, as in HSE06. The band gap in HSE06 is 3.85 eV, and without phonons nothing is absorbed between the two.", "The transition across r²SCAN+rVV10's least direct gap, at a point near k = (0.06, 0.01, 0), is weak: its Kane energy 2|p|²/m is 0.05 eV, as a mean over polarisations (0.07 across c and 0.00 along c). The first transition at that point whose mean Kane energy is 1 eV or more lies 0.05 eV higher. But absorption is strong just above that gap, so the transition across the least direct gap doesn't describe the edge.", "Some polarisation reaches 1 per μm at 3.95 eV, and at 4.15 eV all of them do, a spread of 0.20 eV. By axis, it is first reached at 3.95 eV across c and 4.15 eV along c.", "Up to 11 eV, the mean ε₂, smoothed by 0.1 eV, has 6 peaks, of which the lowest in energy and the most prominent are 3.8 at 4.4 eV, 7.3 at 5.6 eV, 6.5 at 7.1 eV and 2.8 at 10.0 eV.", "Spin–orbit coupling, which is left out, narrows the band gap by 0.06 eV, and may move the onsets by as much."]}, "run_times": {"this_property": ["HSE06 single point with band energies (8 atoms, 54 k-points, bands at 2 k-points): 12 s on 16 vCPUs (AMD EPYC).", "r²SCAN+rVV10 single point with independent-particle optics (8 atoms, 192 k-points, 66 bands, k·p interpolation between the k-points): 31 s on 4 vCPUs (Intel Xeon).", "r²SCAN+rVV10 single point with independent-particle optics (8 atoms, 192 k-points, 1 k-point for the optics, 25 empty bands): 20 s on 4 vCPUs (Intel Xeon).", "Together these used 6.6 vCPU-minutes."]}}